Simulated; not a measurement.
{"formula": "RbK2IrO2", "space_group": "Pnnm", "property": "magnetic ground state among collinear orders", "method": {"name": "r²SCAN", "program": "dft", "known_error": "On insulators without a U in our tests, it told rightly whether a magnet has a net moment or is an antiferromagnet in 124 of 135, missed measured ordered moments by 0.4 μB on average, and gave an order to 9 of 22 that really have none. Its competing phases and elements may have used any of our builds. Put on one zero, their energies agreed within 0.13 meV per atom in nine of ten, but about one magnetic run in fifty ended in another state."}, "notes": ["The moments are spins alone, and a site's is that within a sphere whose radius is about 0.4 of its atom's shortest bond. That holds only a third to three quarters of a 4d or 5d ion's spin.", "The values with spin–orbit coupling rest on a further run, with no atom moved and the spins started along c. All the others leave it out.", "With spin–orbit coupling a gap in r²SCAN is usually too narrow, so it needn't be nearer the real one than the gap without.", "The magnetic orders were compared without spin–orbit coupling, which is strong on Ir, and can change which is lowest."], "caution": "Some of these results are doubtful; see the notes after them.", "values": {"magnetic_order": "antiferromagnetic", "kind_of_order_is_decided_in_this_method": true, "net_moment_μB_per_formula_unit": 0.0, "site_moments_μB": {"Ir": [0.87, -0.87], "O": [0.28, -0.28]}, "with_spin_orbit": {"sizes_of_spin_moments_μB": {"Ir": 0.83, "O": 0.27}}, "without_it_on_the_same_k_points": {"sizes_of_spin_moments_μB": {"Ir": 0.87, "O": 0.28}}, "list_of_orders": [{"order": "the ground state's order (spins opposed in all of the Ir–Ir pairs at 4.57 Å, none at 5.84 Å and half at 6.45 Å)", "energy_meV_per_magnetic_atom": -1.2}, {"order": "spins opposed in all of the Ir–Ir pairs at 4.57 Å, all at 5.84 Å and half at 6.45 Å", "energy_meV_per_magnetic_atom": -0.4}, {"order": "spins opposed in none of the Ir–Ir pairs at 4.57 Å, all at 5.84 Å and half at 6.45 Å", "energy_meV_per_magnetic_atom": -0.3}, {"order": "parallel spins", "energy_meV_per_magnetic_atom": 0}]}, "structure": {"cell": {"a": 5.837, "b": 10.552, "c": 4.566}, "sites": [["Rb", "2a", 0, 0, 0], ["K", "4g", 0.4133, 0.2297, 0], ["Ir", "2c", 0, 0.5, 0], ["O", "4g", 0.2326, 0.6243, 0]], "relaxed_in": "r²SCAN", "starting_structure": "a calculated one from the Alexandria database"}, "ground_state": {"method": "r²SCAN", "program": "dft", "energy_above_hull_meV_per_atom": 49}, "notes_on_the_results": {"notes": ["By their coarse meshes of k-points, the list's energies can be several meV off.", "Spins are opposed in all of the Ir–Ir pairs at 4.57 Å and in none at 5.84 Å. The spins form (001) layers 2.3 Å apart, two up and two down.", "This is the lowest state found from seven collinear starts. The list's distances and energies, per Ir, are from rougher runs with fewer k-points, on the structure relaxed from parallel spins. With the full k-points, and relaxed only where that promised a gain, this state lies 1.2 meV per Ir below parallel spins. Relaxing this order promised next to no gain, so its structure is the one to which the parallel start relaxed. The list leaves out further states, from +0.1 up.", "Without a U, the gap in r²SCAN of a compound with moments on an open d shell can be several times too narrow."]}}